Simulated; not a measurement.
{"property": "formation energy and charge levels of a defect in a 2D semiconductor or insulator", "host": "monolayer PdSe₂ (pentagonal)", "formula": "PdSe2", "defect": "Co on a site of Pd", "symbol": "Co_Pd", "series": ["Atoms on a site of Pd, in monolayer PdSe₂, with what is put in changing", "Monolayers with Co on the site of a cation, with the host changing"], "method": "Plane-wave PAW DFT in our DFT code, on a free-standing monolayer that repeats only in its plane, with no symmetry and no vibrations. r²SCAN+rVV10 made 71 rough relaxations in a cell of 48 sites at one k-point, from different sites, remade bonds, random moves and net spins, and from the lowest neutral shapes among 120 relaxations in the learned potential PET-MAD and in another. r²SCAN+rVV10 relaxed the lowest few at each charge in the main cell of 72 sites at Γ, and HSE06, which has no dispersion here, relaxed the lowest few of those, and each charge's shape at the next. r²SCAN+rVV10 also tried HSE06's lowest. rev-vdW-DF2 relaxed only r²SCAN+rVV10's lowest, or failing that HSE06's. Each of these three functionals has its own lattice, which is held. Forces were brought under 0.025 eV/Å. The charges from −2 to +2 were tried. The screened hybrid is a single point on HSE06's structure. It is r²SCAN with a share of exact exchange that follows the sheet's calculated screening, from 7% at short range to 100% at long range. Spin–orbit coupling is only in the values that name it, which are single points with any moment along the normal. Each listed charge's lowest state in the main cell was tested by our DFT code's search for lower electronic states. A charged cell is corrected to a lone defect by our own form of the dielectric-slab correction (after Komsa and others, Phys. Rev. X 4, 031044), with r²SCAN+rVV10's static polarisabilities and the far atoms' potentials.", "lab_check_and_known_error": "This kind missed its lab check for levels, sites and ionisation energies, and passed it for the type of doping. The levels were measured by tunnelling in Mo and W dichalcogenides on substrates, while these sheets are free, and are themselves uncertain by 0.1 to 0.35 eV. With spin–orbit shifts added, HSE06's one-electron levels missed 21 measured depths by 0.30 eV on average (14% of the gap, against a mark of 10%), mostly by being shallower, and ordered 87% of clearly different pairs rightly. Its charge transition levels missed 12 by 0.29 eV (15%), the screened hybrid's by 0.27 (14%), and both ordered only 55% rightly. HSE06 had the measured type of doping in 24 of 26 cases, and the site, shape or spin in 10 of 14, some of them measured on thicker crystals, and two hosts' ionisation energies missed by 3% on average. Before doubtful measurements were set aside those were 25 of 29, 10 of 15 and, for three hosts, 6%. No formation energy was checked against a measurement. In r²SCAN+rVV10, and mostly in Mo and W dichalcogenides, a cell about twice as large moved formation energies and levels by 0.02 eV on average (under 1% of the mean energy or gap), though a shallow carrier's can move by 0.2. In that functional VASP repeated 49 formation energies to 0.02 eV on average (0.7% of their mean size), and 99 levels to under 0.01 eV (0.3% of the gap). In 59 cases from across this kind, a search with three times the starts found an HSE06 state that was over 0.1 eV lower (4% of a typical gap) at 10 of 195 charges, by up to 0.85 eV, though at none in a Mo or W dichalcogenide.", "definitions": "A defect counts as named while its guests stay near their sites and no other atom leaves its own by most of a bond. Other defects of the same atoms, such as swaps, weren't searched in full. Charge transition levels are thermodynamic, between the lowest shapes and spins found at each charge, and include the weakly screened energy of charging a sheet in vacuum. Of the band gaps, only the screened hybrid's and G₀W₀'s have that energy too, so a level just beyond another method's edge (a negative depth) can be inside a free sheet's gap. The screened hybrid's depths can be a few tenths of an eV too large, as its gap is mostly wider than G₀W₀'s and lacks spin–orbit coupling. A substrate or a dielectric would narrow the gap, and make donors and acceptors shallower. A carrier spreads over the cell if its mean weight on the outer half of the atoms is over 60% of that on all. A charge that is only such a carrier isn't counted, and a method that doesn't hold a charge has no value for its levels. A defect that is positive at mid-gap acts as a donor, and one that is negative as an acceptor, while a neutral one may still be a deep trap. There two charges are given where a level lies within 0.1 eV, and a neutral defect's spread carrier counts as given up. The screening length is 2π times the in-plane polarisability. One-electron levels are Kohn–Sham eigenvalues above that method's valence band, aligned by the far atoms with no charge correction. They're among the ten bands on either side of the last filled one, less those that spread over the cell. Without spin or spin–orbit coupling each holds two electrons. HSE06's solid reservoirs have r²SCAN+rVV10's cells, which are scaled to its own minimum unless they hold layers, chains or molecules. In a limit that is rich in one of the host's elements, the monolayer sets the other's, and no further compound is considered. A method in which the monolayer is unstable against its elements has no such limits. Heights count from the bent sheet, and nearest atoms are in Å from the defect's middle, with z along the normal. Moments are Hirshfeld's. A small v is a vacancy.", "notes": ["HSE06 suits metals poorly, so its formation energies that rest on metallic Pd are less sure, though the levels don't rest on that. In HSE06, r²SCAN+rVV10 and rev-vdW-DF2 that metal has a cohesion of about 3.0, 4.4 and 4.0 eV an atom.", "The functionals differ over magnetic metals, and HSE06 suits them least, so formation energies from metallic Co are less sure, though the levels don't rest on that. In HSE06, r²SCAN+rVV10 and rev-vdW-DF2 that metal has 2.0, 1.7 and 1.6 μB, and a cohesion of 3.2, 4.9 and 5.2 eV an atom.", "Co_Pd(+1) ended with other moments in rev-vdW-DF2 than it started with.", "At the charge +2, r²SCAN+rVV10 didn't hold a further hole at the defect.", "At the charge -2, HSE06 didn't hold a further electron at the defect."], "host_values": {"lattice_constants_Å": {"HSE06": [5.681, 5.846], "r²SCAN+rVV10": [5.642, 5.846], "rev-vdW-DF2": [5.678, 5.882]}, "bonds_in_HSE06_Å": {"Se–Se": [2.37], "Pd–Se": [2.43, 2.44]}, "band_gap_eV": {"HSE06": 2.21, "screened hybrid": 2.8, "r²SCAN+rVV10": 1.61, "rev-vdW-DF2": 1.39, "r²SCAN+rVV10 with spin–orbit coupling": 1.6, "G₀W₀ from r²SCAN, on HSE06's structure": 2.54}, "valence_band_from_the_vacuum_eV": {"HSE06": -5.97, "screened hybrid": -6.3, "r²SCAN+rVV10": -5.61, "rev-vdW-DF2": -5.6, "r²SCAN+rVV10 with spin–orbit coupling": -5.61}, "static_screening_length_in_r²SCAN+rVV10_Å": 28.5, "formation_energy_eV_per_formula_unit": {"HSE06": -1.3, "r²SCAN+rVV10": -0.51, "rev-vdW-DF2": -0.38}}, "formation_energy_when_neutral_eV": {"from hcp Co and fcc Pd": {"HSE06": 0.51, "r²SCAN+rVV10": 0.59, "rev-vdW-DF2": 0.83}, "on the two limits": "They are lower bounds, since a guest's own compounds with the host's elements may form first, which can raise them by several eV.", "Se-rich, with Co from hcp Co": {"HSE06": -0.79, "r²SCAN+rVV10": 0.09, "rev-vdW-DF2": 0.45}, "Pd-rich, with Co from hcp Co": {"HSE06": 0.51, "r²SCAN+rVV10": 0.59, "rev-vdW-DF2": 0.83}}, "charge_with_the_Fermi_level_at_mid_gap": {"HSE06": "0", "screened hybrid": "0", "r²SCAN+rVV10": "0", "rev-vdW-DF2": "0"}, "charges_stable_within_the_gap": {"HSE06": [0], "screened hybrid": [1, 0, -1]}, "charge_transition_levels": [{"transition": "(+1/0)", "from_the_vacuum_eV": {"HSE06": -6.01, "screened hybrid": -6.09, "rev-vdW-DF2": -5.94}, "above_the_valence_band_eV": {"HSE06": -0.04, "screened hybrid": 0.21, "rev-vdW-DF2": -0.34}, "below_the_conduction_band_eV": {"HSE06": 2.25, "screened hybrid": 2.6, "rev-vdW-DF2": 1.73}}, {"transition": "(0/-1)", "from_the_vacuum_eV": {"HSE06": -3.75, "screened hybrid": -3.76, "r²SCAN+rVV10": -3.72, "r²SCAN+rVV10 with spin–orbit coupling": -3.72}, "above_the_valence_band_eV": {"HSE06": 2.23, "screened hybrid": 2.54, "r²SCAN+rVV10": 1.9, "r²SCAN+rVV10 with spin–orbit coupling": 1.89}, "below_the_conduction_band_eV": {"HSE06": -0.01, "screened hybrid": 0.27, "r²SCAN+rVV10": -0.29, "r²SCAN+rVV10 with spin–orbit coupling": -0.29}}], "agreement_of_the_methods": "HSE06, r²SCAN+rVV10 and rev-vdW-DF2 agree on the sign of the formation energy from the elements, and span 0.32 eV, or 39% of the largest. HSE06, screened hybrid, r²SCAN+rVV10 and rev-vdW-DF2 agree on its charge at mid-gap. From the vacuum, the 3 functionals' (+1/0) levels span 0.15 eV, or 7% of HSE06's gap. From the vacuum, the 3 functionals' (0/-1) levels span 0.04 eV, or 2% of HSE06's gap.", "states": [{"charge": 1, "method": "HSE06", "net_spin_μB": 2, "structure": "One Co lies on a site of Pd, with 4 Se at 2.41 Å.", "largest_moments_μB": ["Co 2.24"], "Bader_charges_e": ["Co +0.80"], "one_electron_levels_in_the_gap_eV": {"HSE06": ["0.81: up, empty, 72% on Se, 16% on Co, 12% on Pd", "2.08: up, empty, 57% on Se, 42% on Pd", "2.16: up, empty, 63% on Se, 36% on Pd", "1.49: down, empty, 57% on Co, 31% on Se, 12% on Pd", "1.80: down, empty, 58% on Co, 26% on Se, 15% on Pd", "2.07: down, empty, 49% on Se, 25% on Co, 25% on Pd"]}, "charge_correction_eV": 0.67, "nearest_atoms": ["Co 0.00 0.00 0.00", "Se 2.21 0.68 -0.67", "Se -2.21 -0.68 0.67", "Se -0.61 2.23 0.68", "Se 0.61 -2.23 -0.68", "Se 3.46 -0.71 0.78", "Se -3.46 0.71 -0.78", "Se -0.65 -3.63 0.75", "Se 0.65 3.63 -0.76"]}, {"charge": 0, "method": "HSE06", "net_spin_μB": 1, "structure": "One Co lies on a site of Pd, with 4 Se at 2.35 (×2) and 2.37 (×2) Å.", "largest_moments_μB": ["Co 1.25"], "Bader_charges_e": ["Co +0.61"], "one_electron_levels_in_the_gap_eV": {"HSE06": ["2.18: up, empty, 54% on Se, 32% on Pd, 15% on Co"], "r²SCAN+rVV10 with spin–orbit coupling": ["1.50: empty"]}, "nearest_atoms": ["Co 0.00 0.00 0.00", "Se -0.63 2.17 0.65", "Se 0.62 -2.17 -0.66", "Se -2.17 -0.68 0.68", "Se 2.16 0.68 -0.69", "Se 3.45 -0.68 0.77", "Se -3.45 0.68 -0.78", "Se -0.63 -3.61 0.76", "Se 0.63 3.61 -0.76"], "next_states_found": [{"higher_by_eV": {"HSE06": 0.21}, "net_spin_μB": 3, "structure": "One Co lies on a site of Pd, with 4 Se at 2.50 (×2) and 2.51 (×2) Å."}]}, {"charge": -1, "method": "HSE06", "net_spin_μB": 2, "structure": "One Co lies on a site of Pd, with 4 Se at 2.43 (×2) and 2.48 (×2) Å.", "largest_moments_μB": ["Co 1.95"], "Bader_charges_e": ["Co +0.58"], "one_electron_levels_in_the_gap_eV": {"HSE06": ["0.11 (×2): up, filled, 71% on Se, 25% on Pd", "1.40: up, filled, 66% on Se, 22% on Co, 12% on Pd", "0.10: down, filled, 72% on Se, 26% on Pd", "0.30: down, filled, 75% on Co, 21% on Se", "0.49: down, filled, 61% on Co, 30% on Se, 9% on Pd", "0.73: down, filled, 67% on Co, 25% on Se, 8% on Pd"], "r²SCAN+rVV10 with spin–orbit coupling": ["0.11: filled", "0.22: filled", "0.42: filled", "0.52: filled", "1.44: filled"]}, "charge_correction_eV": 0.66, "nearest_atoms": ["Co 0.00 0.00 -0.01", "Se -0.63 2.23 0.70", "Se 0.64 -2.23 -0.71", "Se -2.22 -0.73 0.83", "Se 2.22 0.73 -0.84", "Se 3.45 -0.66 0.64", "Se -3.46 0.66 -0.64", "Se -0.62 -3.63 0.75", "Se 0.62 3.63 -0.76"], "next_states_found": [{"higher_by_eV": {"HSE06": 0.61}, "net_spin_μB": 0, "structure": "One Co lies on a site of Pd, with 4 Se at 2.29 Å."}]}], "lowest_neutral_shapes_of_the_search": [{"method": "r²SCAN+rVV10, roughly, in the small cell", "above_the_lowest_eV": 0.0, "net_spin_μB": 1, "structure": "One Co lies on a site of Pd, with 4 Se at 2.33 (×2) and 2.35 (×2) Å."}, {"method": "r²SCAN+rVV10, roughly, in the small cell", "above_the_lowest_eV": 1.35, "net_spin_μB": 3, "structure": "One Se lies 0.58 Å outwards and 1.11 Å sideways from a site of Se, with 1 Se at 2.38 Å, 1 Co at 2.47 Å and 1 Pd at 2.50 Å. From it, that site's other neighbours are 1 Pd at 3.75 Å. One Co lies 0.36 Å along the normal and 0.29 Å sideways from a site of Pd, with 4 Se at 2.41, 2.45 and 2.48 (×2) Å. From it, that site's other neighbours are 1 Se at 3.28 Å. Those two sites are 3.57 Å apart. Of the host's atoms, these have drawn together: Pd–Se from 3.58 to 2.51 Å. The sheet bends by 0.2 Å across the cell."}], "run_times": ["r²SCAN+rVV10 single point in our DFT code (48 atoms): 26 s on 4 vCPUs (AMD EPYC).", "r²SCAN+rVV10 rough relaxations of the search, up to eight in turn, in our DFT code, 18 runs (48 atoms): 142 to 7,354 s each on 4 vCPUs (AMD EPYC, Intel Xeon).", "relaxations with a learned potential, and not DFT (48 atoms): 11 s on one shared H100.", "relaxations with the learned potential PET-MAD, and not DFT (48 atoms): 162 s on 16 vCPUs (AMD EPYC).", "r²SCAN+rVV10 single point in our DFT code, 4 runs (72 atoms): 35 to 466 s each on 16 vCPUs (AMD EPYC, Intel Xeon).", "r²SCAN+rVV10 relaxation in our DFT code, 14 runs (72 atoms): 68 to 824 s each on 16 vCPUs (AMD EPYC, Intel Xeon).", "HSE06 single point in our DFT code (72 atoms): 16 s on one H200.", "HSE06 relaxation in our DFT code, 5 runs (72 atoms): 103 to 3,104 s each on 16 vCPUs (AMD EPYC, Intel Xeon).", "HSE06 relaxation in our DFT code, 2 runs (72 atoms): 27 to 39 s each on one H100.", "HSE06 search for a lower electronic state in our DFT code (72 atoms): 58 s on one H100.", "screened hybrid single point in our DFT code (72 atoms): 30 s on one H200.", "screened hybrid single point with a search for a lower electronic state in our DFT code, 3 runs (72 atoms): 132 to 170 s each on one H100.", "rev-vdW-DF2 single point in our DFT code (72 atoms): 23 s on 16 vCPUs (AMD EPYC).", "rev-vdW-DF2 relaxation with a search for a lower electronic state in our DFT code, 3 runs (72 atoms): 443 to 747 s each on 16 vCPUs (AMD EPYC, AMD EPYC 9755, Intel Xeon).", "HSE06 search for a lower electronic state in our DFT code, 2 runs (72 atoms): 2,037 to 3,603 s each on 16 vCPUs (AMD EPYC 9755, Intel Xeon 6975P-C).", "r²SCAN+rVV10 search for a lower electronic state in our DFT code, 3 runs (72 atoms): 593 to 1,653 s each on 16 vCPUs (Intel Xeon, Intel Xeon 6975P-C, Intel Xeon Platinum 8488C).", "screened hybrid single point with a search for a lower electronic state in our DFT code, in which at least one calculation stopped for want of memory, 2 runs (72 atoms): 1,323 to 2,476 s each on 16 vCPUs (AMD EPYC, AMD EPYC 9755).", "r²SCAN+rVV10 spin–orbit single point in our DFT code (72 atoms): 17 s on one H100.", "r²SCAN+rVV10 spin–orbit single point with a search for a lower electronic state in our DFT code, 2 runs (72 atoms): 43 to 59 s each on one H100."]}